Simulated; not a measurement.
{"material": "amorphous As₄₅Ge₂₁Se₃₄", "family": "selector and phase-change alloys", "design": {"base": "As", "second": "Se", "second_percent": 34, "third": "Ge", "third_percent": 21, "fourth": null, "fourth_percent": 0}, "nominal_atomic_percent": {"As": 45.0, "Ge": 21.0, "Se": 34.0}, "method": "One cell of this glass, which learned potentials quenched from the melt and DFT then relaxed. One cell's values scatter about the glass's. The melts were cooled under a load, which was chosen to bring six trial glasses near their measured densities. So fast a quench leaves more disorder than a real glass has, and the composition may really crystallise or unmix. VASP then calculated the cells in r²SCAN+rVV10 at one k-point, without spin. A cell counts as relaxed if no force is over 0.15 eV/Å. A learned potential proposes how the ions follow a strain or a field, and directions in which it slides are pinned. That can leave one cell's modulus a fifth too high. The moduli are Voigt's averages, an upper bound. Neighbours are counted within 0.4 Å of the sum of their covalent radii but not across four-membered rings, and their means are over the atoms. The mean bond length averages each kind of bond's median. The formation energy is from the elements' crystals and molecules, whose runs had their own cutoff and k-meshes, with no correction. The electrons' responses are plain r²SCAN's. The spectrum is of independent electrons on a finer mesh, with the empty bands raised by HSE06's shift. Tauc's line is fitted where α is 100,000 to 400,000 per cm. The index is at 1550 nm, from that spectrum alone. The index leaves out the defects' absorption, below the Tauc gap or under 0.25 eV in r²SCAN. A nearly gapless cell's index can be a fifth from the others'.", "check_against_measurements": {"summary": "Against measurements on chalcogenide films and glasses, this method's mean error, and its root-mean-square error in a change, were: density 3% low and 4% (32 cases, and 1 with no value); Young's modulus 14% low and 20% (32 cases); index 7% high and 11% (18 cases); dielectric constant κ 4% high and 24% (8 cases, and 2 with no value); Tauc gap 22% low and 29% (27 cases). Over amorphous materials of all sorts, they were 1% high and 2% for 50 bond lengths, and 1% high and 13% for 53 coordination numbers. Between like materials the Tauc gap did no better than predicting no change. There were too few cases to judge dielectric constant κ. No formation energy or thermal conductivity was compared.", "properties": {"density": {"bar": "met", "least_change_taken_as_resolved": "10%"}, "Young's modulus": {"bar": "missed, with an error in a change of 20%, against a bar of 13% and 44% for predicting no change", "least_change_taken_as_resolved": "22%"}, "refractive index": {"bar": "missed, with an error in a change of 11%, against a bar of 3.5% and 22% for predicting no change", "least_change_taken_as_resolved": "13%"}, "mean bond length": {"bar": "missed, with an error in a change of 2.7% among films, against a bar of 2% and 22% for predicting no change", "least_change_taken_as_resolved": "4%"}, "mean coordination number": {"bar": "missed, with an error in a change of 13% (15% among films), against a bar of 10% and 69% for predicting no change", "least_change_taken_as_resolved": "17%"}}, "failed": {"Tauc gap, between like materials": "an error in a change of 29%, against a bar of 9% and 24% for predicting no change"}}, "atoms_in_the_cell": {"As": 44, "Ge": 21, "Se": 33}, "density_g_per_cm3": 4.618, "youngs_modulus_gpa": 24.708, "mean_coordination": 2.878, "mean_bond_length_angstrom": 2.449, "formation_energy_ev_per_atom": -0.023, "static_dielectric_constant": 14.968, "refractive_index": 3.464, "tauc_gap_ev": 0.859, "bulk_modulus_gpa": 18.074, "shear_modulus_gpa": 9.711, "electronic_dielectric_constant": 10.616, "hse06_gap_between_levels_at_gamma_ev": 1.072, "failures": [], "structure_from_the_learned_potential": {"cubic_cell_side_angstrom": 13.855, "positions_angstrom": {"As": [[4.586, 8.017, 8.803], [10.562, 7.071, 1.674], [0.91, 12.962, 0.452], [3.068, 9.851, 0.324], [2.332, 5.987, 0.079], [9.228, 11.001, 10.741], [6.895, 11.997, 13.369], [8.759, 11.214, 0.964], [7.652, 9.123, 10.687], [5.674, 6.634, 12.871], [11.349, 6.991, 4.96], [1.913, 2.072, 11.032], [5.458, 4.494, 1.687], [0.83, 9.435, 13.211], [13.653, 1.696, 12.317], [13.769, 11.609, 12.511], [3.713, 7.395, 11.1], [8.483, 1.281, 9.191], [3.546, 5.021, 10.39], [9.446, 11.19, 8.287], [8.207, 9.264, 2.43], [13.327, 7.059, 10.324], [9.424, 0.573, 11.376], [11.45, 7.977, 11.67], [1.268, 4.181, 9.807], [3.319, 12.308, 0.312], [12.337, 7.208, 0.025], [11.862, 9.148, 1.511], [8.425, 7.598, 0.597], [12.453, 2.755, 9.322], [3.882, 12.701, 11.785], [4.427, 6.72, 1.168], [5.661, 4.162, 13.105], [6.387, 9.678, 12.769], [0.112, 5.146, 11.754], [5.854, 10.091, 9.281], [3.241, 4.036, 12.617], [12.629, 0.499, 10.373], [7.583, 12.754, 11.147], [9.959, 13.603, 7.909], [12.112, 3.529, 11.656], [5.672, 11.645, 3.172], [4.455, 10.271, 11.332], [5.836, 9.417, 2.575]], "Ge": [[12.117, 9.316, 6.787], [1.788, 8.284, 5.473], [1.54, 4.535, 6.161], [9.24, 13.26, 2.236], [1.381, 8.522, 11.014], [3.606, 10.914, 4.241], [1.564, 4.317, 1.727], [4.664, 13.739, 6.1], [13.042, 2.881, 4.042], [8.494, 13.714, 5.937], [2.004, 10.056, 2.528], [9.737, 3.272, 6.08], [2.671, 2.05, 3.671], [7.612, 5.645, 1.963], [4.447, 3.05, 8.457], [10.142, 2.995, 8.538], [8.941, 2.098, 0.812], [9.179, 5.171, 9.407], [6.174, 6.093, 8.304], [1.651, 12.114, 10.866], [9.264, 5.727, 5.518]], "Se": [[2.673, 12.522, 5.753], [10.903, 2.006, 4.39], [1.939, 6.604, 7.186], [9.497, 4.15, 1.861], [10.856, 0.675, 1.01], [4.852, 1.417, 4.254], [8.552, 6.845, 7.666], [1.626, 10.258, 9.354], [13.082, 4.109, 1.975], [0.38, 10.117, 6.046], [6.939, 4.735, 10.124], [10.814, 10.686, 13.785], [2.693, 4.518, 3.97], [5.398, 4.571, 6.694], [6.551, 12.245, 5.839], [0.634, 1.024, 4.327], [13.072, 4.356, 5.877], [5.002, 0.581, 8.269], [7.36, 6.413, 4.264], [11.792, 10.755, 8.619], [8.286, 2.399, 12.402], [9.899, 12.526, 4.373], [10.454, 9.248, 5.088], [1.241, 7.842, 3.176], [2.36, 2.583, 7.149], [7.707, 2.09, 5.642], [0.257, 11.682, 2.374], [4.032, 8.995, 5.581], [0.998, 0.086, 9.344], [12.064, 7.016, 7.321], [9.966, 6.062, 11.496], [7.342, 0.798, 2.008], [2.64, 2.219, 1.281]]}}, "structure_relaxed_by_dft": {"cubic_cell_side_angstrom": 13.874, "positions_angstrom": {"As": [[4.483, 8.102, 9.005], [10.621, 6.92, 1.517], [0.681, 13.063, 0.426], [2.952, 10.004, 0.306], [2.509, 5.828, 0.02], [9.122, 11.142, 10.871], [6.85, 11.993, 13.558], [8.628, 10.981, 1.084], [7.575, 9.207, 10.838], [5.979, 6.082, 12.752], [11.023, 6.865, 4.999], [2.011, 2.36, 10.95], [5.561, 4.181, 1.672], [0.753, 9.589, 13.106], [13.874, 1.873, 12.294], [13.672, 11.724, 12.408], [3.645, 7.632, 11.321], [8.572, 1.327, 9.261], [3.671, 5.278, 10.478], [9.362, 11.246, 8.402], [8.055, 8.728, 2.636], [13.35, 7.24, 10.207], [9.519, 0.548, 11.45], [11.471, 8.11, 11.598], [1.367, 4.436, 9.794], [3.129, 12.463, 0.324], [12.437, 7.374, 13.823], [11.762, 9.125, 1.565], [8.372, 7.34, 0.525], [12.496, 3.0, 9.33], [3.734, 12.9, 11.833], [4.681, 6.425, 1.033], [5.834, 3.7, 13.128], [6.224, 9.734, 12.885], [0.2, 5.41, 11.705], [5.781, 10.184, 9.422], [3.383, 3.923, 12.508], [12.738, 0.719, 10.345], [7.485, 12.925, 11.337], [9.998, 13.622, 7.958], [12.247, 3.737, 11.71], [5.756, 11.49, 3.207], [4.329, 10.461, 11.444], [5.673, 9.246, 2.676]], "Ge": [[11.991, 9.233, 6.798], [1.665, 8.311, 5.406], [1.516, 4.559, 5.983], [9.158, 13.103, 2.203], [1.399, 8.663, 10.915], [3.563, 10.994, 4.242], [1.678, 4.17, 1.631], [4.704, 13.831, 6.207], [13.135, 2.731, 3.911], [8.457, 13.742, 6.03], [1.9, 10.162, 2.53], [10.038, 3.211, 5.776], [2.853, 2.007, 3.662], [7.714, 5.346, 1.901], [4.358, 3.314, 8.427], [10.193, 3.106, 8.39], [9.199, 2.014, 0.887], [9.232, 5.316, 9.355], [6.18, 6.265, 8.592], [1.546, 12.285, 10.766], [8.92, 5.649, 5.758]], "Se": [[2.723, 12.571, 5.864], [11.269, 1.457, 4.4], [1.844, 6.611, 7.076], [9.597, 3.882, 2.312], [10.919, 0.372, 1.009], [5.008, 1.341, 4.265], [8.406, 7.203, 8.003], [1.698, 10.41, 9.293], [13.212, 3.947, 1.815], [0.235, 10.096, 6.058], [7.047, 4.687, 10.197], [10.683, 10.6, 13.837], [2.815, 4.49, 3.86], [5.467, 4.851, 6.812], [6.527, 12.282, 6.135], [0.829, 1.01, 4.342], [13.094, 4.412, 5.58], [4.92, 0.873, 8.338], [7.316, 6.531, 4.006], [11.702, 10.663, 8.668], [8.891, 2.644, 12.485], [9.686, 12.431, 4.41], [10.279, 9.199, 5.155], [1.177, 7.907, 3.093], [2.38, 2.674, 7.044], [7.842, 2.106, 5.722], [0.08, 11.708, 2.321], [3.902, 9.045, 5.582], [0.86, 0.065, 9.131], [11.902, 6.92, 7.314], [10.182, 6.069, 11.473], [7.383, 0.776, 1.813], [2.793, 2.067, 1.265]]}}, "run_times": ["melt and quench on a learned NEP in LAMMPS, and an anneal on PET-MAD-S 1.6, 6 runs (98 to 102 atoms): 953 to 1,669 s each on 4 vCPUs (AMD EPYC).", "r²SCAN+rVV10 relaxation in VASP, 6 runs (98 to 102 atoms): 253 to 1,745 s each on 16 vCPUs (AMD EPYC, Intel Xeon).", "r²SCAN response to a field in VASP, 4 runs (98 to 102 atoms): 1,052 to 3,613 s each on 16 vCPUs (AMD EPYC, Intel Xeon).", "r²SCAN+rVV10 force constants in VASP, 4 runs (98 to 102 atoms): 574 to 1,195 s each on 16 vCPUs (AMD EPYC).", "r²SCAN+rVV10 elastic constants in VASP, 6 runs (98 to 102 atoms): 591 to 1,058 s each on 16 vCPUs (AMD EPYC, Intel Xeon).", "HSE06 levels in VASP, 4 runs (98 to 102 atoms): 120 to 205 s each on 16 vCPUs (AMD EPYC, Intel Xeon).", "r²SCAN optical spectrum in VASP, 4 runs (98 to 102 atoms): 433 to 721 s each on 16 vCPUs (AMD EPYC, Intel Xeon)."]}